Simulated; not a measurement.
{"series": "Zr(N(CH3)2)* → Zr(CH3NCH2)* + H*, on the clean faces of conductors", "what_changes": "the face", "about": "These values are gathered from the members' own records, and the series may have further members that aren't given here. A pair of members is compared in the methods that have both. The methods disagree on it if two put it in opposite orders, each by more than any stated margin, and it's otherwise too close to tell if one is within that margin. Signs are counted likewise. A percentage is null where the mean size is within the margin. Agreement between methods doesn't show that they're right.", "quantities": [{"quantity": "the reaction's energy, in eV", "methods_and_checks": ["Plane-wave PAW DFT. rev-vdW-DF2 made the structures and vibrations, from starts that learned potentials proposed, and r²SCAN+rVV10, optB88-vdW and RPBE are single points on those structures. optB88-vdW is close kin to rev-vdW-DF2, so their agreement shows little, and RPBE has no dispersion, so it binds large fragments too weakly. A star marks what is adsorbed. Each fragment is alone in its cell on a clean face, where a film that grows is crowded and rough. Energies are electronic, with no zero-point energy unless they say so. Against 9 binding energies of H, O and small molecules on Ru, Rh and Ir, derived from measurements, the mean absolute error was 0.33 eV (29% of the mean size) in rev-vdW-DF2, 0.49 (43%) in r²SCAN+rVV10, 0.33 (29%) in optB88-vdW and 0.29 (25%) in RPBE. In rev-vdW-DF2, all of them were too strong. RPBE's error is mostly that of NH₃ and two alkanes, which it binds too weakly or not at all. In rev-vdW-DF2, 7 differences between them of over 0.2 eV (0.61 on average) were 25% off, and 100% had the right sign. So rev-vdW-DF2 missed our pass mark (0.2 eV and 25%, with differences under 50% off and 85% right in sign). Trends between faces are barely tested. No measured case had a halogen, a precursor or a large ligand, or was on Mo or a compound. In all 26 whole reactions that were checked against tabulated enthalpies (of metal halides, carbonyls and RuO₄), all four methods put the way from the gaseous precursor to the film too far uphill, by a mean 1.6 to 1.9 eV a molecule (47% to 57% of the mean size). Their spread doesn't show this error, and how it's shared among the steps is unknown."], "members": [{"member": "D0₂₃-ZrAl₃(110)", "rev-vdW-DF2": 0.22, "r²SCAN+rVV10": 0.21, "optB88-vdW": 0.26, "RPBE": 0.63}, {"member": "ZrSi₂(021)", "rev-vdW-DF2": 0.22, "r²SCAN+rVV10": 0.19, "optB88-vdW": 0.27, "RPBE": 0.4}], "agreement": {"margin": 0.05, "all methods but RPBE": {"on_each_member's_sign": {"agree": 2, "disagree": 0}, "on_each_pair's_order": {"agree": 0, "disagree": 0, "too_close_to_tell": 1}}, "all methods": {"on_each_member's_sign": {"agree": 2, "disagree": 0}, "on_each_pair's_order": {"agree": 0, "disagree": 0, "too_close_to_tell": 1}}, "r²SCAN+rVV10 against rev-vdW-DF2": {"on_each_member's_sign": {"agree": 2, "disagree": 0}, "on_each_pair's_order": {"agree": 0, "disagree": 0, "too_close_to_tell": 1}, "mean_difference": -0.02, "mean_absolute_difference_as_percent_of_the_mean_size": 9.1, "mean_absolute_difference_in_changes_between_members_as_percent_of_their_mean_size": null}, "optB88-vdW against rev-vdW-DF2": {"on_each_member's_sign": {"agree": 2, "disagree": 0}, "on_each_pair's_order": {"agree": 0, "disagree": 0, "too_close_to_tell": 1}, "mean_difference": 0.045, "mean_absolute_difference_as_percent_of_the_mean_size": 20.5, "mean_absolute_difference_in_changes_between_members_as_percent_of_their_mean_size": null}, "RPBE against rev-vdW-DF2": {"on_each_member's_sign": {"agree": 2, "disagree": 0}, "on_each_pair's_order": {"agree": 0, "disagree": 0, "too_close_to_tell": 1}, "mean_difference": 0.295, "mean_absolute_difference_as_percent_of_the_mean_size": 134.1, "mean_absolute_difference_in_changes_between_members_as_percent_of_their_mean_size": null}}}, {"quantity": "the barrier, as the rise from the reactants to the highest of them, the top and the products, in eV", "methods_and_checks": ["Plane-wave PAW DFT. rev-vdW-DF2 made the structures and vibrations, from starts that learned potentials proposed, and r²SCAN+rVV10, optB88-vdW and RPBE are single points on those structures. optB88-vdW is close kin to rev-vdW-DF2, so their agreement shows little, and RPBE has no dispersion, so it binds large fragments too weakly. A star marks what is adsorbed. Each fragment is alone in its cell on a clean face, where a film that grows is crowded and rough. Energies are electronic, with no zero-point energy unless they say so. Against 15 barriers of small molecules on Ru, Rh, Ir and NiAl, derived from measurements (three are those of functionals that match molecular beams, one of them RPBE), the mean absolute error was 0.41 eV (46% of the mean size) in rev-vdW-DF2, 0.50 (55%) in r²SCAN+rVV10, 0.35 (39%) in optB88-vdW and 0.16 (18%) in RPBE. On average rev-vdW-DF2 put the 7 from the gas 0.56 eV (77%) too low, the 5 splittings on the surface 0.29 eV (31%) too low and the 3 recombinations 0.28 eV (22%) too high. In rev-vdW-DF2, 29 differences between them of over 0.2 eV (0.87 on average) were 58% off, and 86% had the right sign. So rev-vdW-DF2 missed our pass mark (0.2 eV and 25%, with differences under 50% off and 85% right in sign). RPBE met it. Trends between faces are barely tested. No measured case had a halogen, a precursor or a large ligand, or was on Mo or a silicide. In all 26 whole reactions that were checked against tabulated enthalpies (of metal halides, carbonyls and RuO₄), all four methods put the way from the gaseous precursor to the film too far uphill, by a mean 1.6 to 1.9 eV a molecule (47% to 57% of the mean size). Their spread doesn't show this error, and how it's shared among the steps is unknown."], "members": [{"member": "D0₂₃-ZrAl₃(110)", "rev-vdW-DF2": 0.75, "r²SCAN+rVV10": 0.76, "optB88-vdW": 0.84, "RPBE": 1.19}, {"member": "ZrSi₂(021)", "rev-vdW-DF2": 0.93, "r²SCAN+rVV10": 0.99, "optB88-vdW": 0.98, "RPBE": 1.13}], "agreement": {"margin": 0.05, "all methods but RPBE": {"on_each_member's_sign": {"agree": 2, "disagree": 0}, "on_each_pair's_order": {"agree": 1, "disagree": 0}}, "all methods": {"on_each_member's_sign": {"agree": 2, "disagree": 0}, "on_each_pair's_order": {"agree": 0, "disagree": 1}}, "r²SCAN+rVV10 against rev-vdW-DF2": {"on_each_member's_sign": {"agree": 2, "disagree": 0}, "on_each_pair's_order": {"agree": 1, "disagree": 0}, "mean_difference": 0.035, "mean_absolute_difference_as_percent_of_the_mean_size": 4.2, "mean_absolute_difference_in_changes_between_members_as_percent_of_their_mean_size": 27.8}, "optB88-vdW against rev-vdW-DF2": {"on_each_member's_sign": {"agree": 2, "disagree": 0}, "on_each_pair's_order": {"agree": 1, "disagree": 0}, "mean_difference": 0.07, "mean_absolute_difference_as_percent_of_the_mean_size": 8.3, "mean_absolute_difference_in_changes_between_members_as_percent_of_their_mean_size": 22.2}, "RPBE against rev-vdW-DF2": {"on_each_member's_sign": {"agree": 2, "disagree": 0}, "on_each_pair's_order": {"agree": 0, "disagree": 1}, "mean_difference": 0.32, "mean_absolute_difference_as_percent_of_the_mean_size": 38.1, "mean_absolute_difference_in_changes_between_members_as_percent_of_their_mean_size": 133.3}}}]}